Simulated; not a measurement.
{"formula": "MnMoO3(SeO3)·H2O", "space_group": "P-1", "property": "lattice thermal conductivity", "of": {"temperature_K": 600}, "method": {"name": "the phonons' Boltzmann equation with three-phonon, four-phonon and isotope scattering but none by spins, and wave-like tunnelling between branches, on forces from r²SCAN+U", "program": "The DFT code, phono3py 4.13 and FourPhonon 1.3, with our own scripts for the force constants", "known_error": "In our tests near 300 K, some in PBEsol, crystals that were too anharmonic for this method or had imaginary modes came out at 0.3 to 4 times the measured value."}, "notes": ["The crystal is taken as perfectly ordered, and any mixing of its elements on one kind of site, as in a solid solution, would usually lower the conductivity, and greatly if their masses differ widely.", "The forces are those of the ferrimagnetic state that was calculated, at 0 K. Heat that the spins carry is left out, and so is their scattering of phonons. That scattering would lower the lattice's part, above all where the spins are disordered. In our test at 300 K, MnF₂, MnO and MnTe, and NiO and Fe₂O₃ with a U, came out at 0.7 to 1.4 times their measured conductivities, but Cr₂O₃ at 3.4 times.", "An element's sites are numbered in the order in which the structure lists them.", "Wavevectors q are in the reciprocal axes of the conventional cell.", "The remaining notes are on the crystal's structure and ground state.", "In our tests on oxides of divalent Mn or Ni, the gap in r²SCAN with a U was mostly too narrow, by up to 1.8 eV.", "r²SCAN+U can choose the wrong magnetic order, or give one to a crystal that really has none."], "caution": "Some of these results are doubtful; see the notes after them.", "values": {"conductivity_W_per_m_K": null}, "structure": {"cell": {"a": 5.012, "b": 6.766, "c": 9.058, "alpha": 91.84, "beta": 96.97, "gamma": 110.09}, "sites": [["Mn", "1a", 0, 0, 0], ["Mn", "1h", 0.5, 0.5, 0.5], ["Mo", "2i", 0.2049, 0.9072, 0.6034], ["H", "2i", 0.398, 0.3775, 0.1343], ["H", "2i", 0.4563, 0.7262, 0.9838], ["Se", "2i", 0.1474, 0.6909, 0.2444], ["O", "2i", 0.1462, 0.9682, 0.7804], ["O", "2i", 0.1574, 0.1873, 0.5086], ["O", "2i", 0.223, 0.7866, 0.0816], ["O", "2i", 0.2637, 0.668, 0.6084], ["O", "2i", 0.3386, 0.5322, 0.276], ["O", "2i", 0.3662, 0.2705, 0.0527], ["O", "2i", 0.3723, 0.9116, 0.3756]], "relaxed_in": "r²SCAN+U (U = 1.7 eV on Mn and 2.7 eV on Mo)", "starting_structure": "a calculated one from the Materials Project"}, "ground_state": {"method": "r²SCAN+U", "program": "dft", "energy_above_hull_meV_per_atom": 0, "magnetic_order": "ferrimagnetic"}, "notes_on_the_results": {"notes": ["The conductivity isn't settled, since at 600 K the calculated widths of its phonons are on average 66.7% of their frequencies, counting none as over 100%, and we trust this perturbation theory only up to 8%. Without four-phonon scattering, whose calculated rates are unsure once they are so high, the mean width would be 24.0%. The fitted force constants give no imaginary phonon.", "The solution itself came to 1.09 W/(m K), as a mean over directions. That and the figures below may be far off, and count as no values. In our tests, crystals that were too anharmonic mostly came out at 0.4 to 0.9 times their measured conductivities, but CuI at 4 times. The force constants were fitted to the forces in 142 randomly displaced supercells, with Born charges found by perturbation theory with PBEsol+U, on the crystal as relaxed in that, with a U of 3.9 eV on Mn and 4.38 eV on Mo.", "By direction, the solution came to 1.18 W/(m K) along a, 1.05 along b and 1.20 along c, and its principal values are 0.76, 0.91 and 1.58. The lowest lies 31° from the normal to a and c.", "The heat capacity is 2.94 MJ/(m³ K). In displacements as large as classical thermal motion's, the cubic forces are 24% of the harmonic ones. The strongest bonds set that figure, which says little of a loosely held atom. Over all the modes, most of which carry little heat, the phonons' widths are on average 66.7% of their frequencies, and would be 24.0% without four-phonon scattering. Four-phonon collisions make 67% of the scattering of those that carry the heat.", "Half of the heat is carried by phonons below 181 cm⁻¹, and nine tenths below 840, in a spectrum that reaches 3517 and whose widest gap runs from 1555 to 3384. Half is carried by free paths of over 0.11 nm, in modes that hold 6.5% of the heat capacity. Half is carried by phonons that are faster than 1.2 km/s, and half by those that live longer than 0.10 ps. These medians follow whichever modes still carry the heat, so more scattering can raise them. Those figures are of the mean over directions. In the worst one, half of the heat is carried by modes that hold 3.0% of the heat capacity, and the carriers' velocities have a median component that way of 0.89 km/s, and their lifetimes a median of 0.10 ps. In the best, those are 3.3%, 0.96 km/s and 0.10 ps.", "By frequency, in steps of 100 cm⁻¹ from zero, the shares of the heat are 26, 29, 20, 8, 2, 3, 1, 0, 5 and 5%. By branch, counted from the lowest at each wavevector, the first 6 carry 4, 11, 7, 1, 1 and 1%, and the other 66 together 75%.", "These are the 8 modes with the largest shares of the heat on this mesh of 315 wavevectors, each with its number of equivalent wavevectors, its frequency, speed and lifetime, and their joint share: branch 2 at q = (1/9, 0, −1/5), ×2, 29 cm⁻¹, 2.9 km/s, 0.51 ps, 1.9%; branch 3 at q = (0, 0, 1/5), ×2, 36 cm⁻¹, 4.8 km/s, 0.12 ps, 1.4%; branch 2 at q = (0, 1/7, 0), ×2, 22 cm⁻¹, 2.8 km/s, 0.37 ps, 1.4%; branch 1 at q = (1/9, −1/7, 0), ×2, 23 cm⁻¹, 2.5 km/s, 0.43 ps, 1.3%; branch 3 at q = (1/9, 0, −1/5), ×2, 51 cm⁻¹, 5.0 km/s, 0.10 ps, 1.1%; branch 2 at q = (0, 0, 1/5), ×2, 24 cm⁻¹, 3.1 km/s, 0.23 ps, 1.1%; branch 1 at q = (−1/9, 1/7, 1/5), ×2, 26 cm⁻¹, 2.5 km/s, 0.36 ps, 1.0%; branch 2 at q = (−1/9, 1/7, 1/5), ×2, 29 cm⁻¹, 2.5 km/s, 0.34 ps, 1.0%. The modes nearest Γ also stand for the longer waves that the mesh misses, so their shares, and those of the lowest frequencies, depend on the mesh. The four-phonon rates are sampled at random, so the lifetime and share of a mode that is scattered mostly that way can be far off.", "It would be 16% higher without four-phonon scattering, the same with one isotope of each element, and the same by relaxation times, which treat every collision as resisting the flow. Tunnelling between modes gives 97% of it, or 1.1 W/(m K), which is left out of the shares of the heat above. In grains of 100 nm, whose walls scatter every phonon, it is 1.09 W/(m K), or 100% as much. That includes 1.1 W/(m K) of tunnelling, which was calculated again with the walls' scattering added to the modes' widths. Of the heat in those grains, tunnelling aside, half is carried below 181 cm⁻¹ and nine tenths below 840, and the lowest three branches carry 22%. With tunnelling, the conductivity within such a grain is 1.18 W/(m K) along a, 1.05 along b and 1.20 along c. Tunnelling isn't calculated again for the mean values without four-phonon scattering and with one isotope of each element, but is held at 1.1 W/(m K).", "By the fitted force constants, the lowest optical mode at Γ is 61 cm⁻¹, with 85% of its kinetic energy on O (78% on O6); and the lowest mode of the waves that double the cell, at q = (0, 1/2, 0), is 9 cm⁻¹, with 82% of its kinetic energy on O (65% on O6 and 14% on O3) and 14% on Se. Under 40 cm⁻¹ the fit can be off by tens of cm⁻¹, and can hide a weak instability. A mode can be low because its atoms are heavy, so these shares needn't show which atom is held most loosely.", "At 600 K its phonons are strongly damped. Heat then also shifts their frequencies, which is left out, and can change the value by a third or more. The widths and the four-phonon share may be too high, and the conductivity too low, since the crystal has stiff bonds, with phonons up to 3517 cm⁻¹, and where such bonds swing, as in a molecular ion, this method can overstate four-phonon scattering. Hydrogen's zero-point motion is large, and its effect on the force constants is left out. In our test, r²SCAN gave LiH 1.5 times its measured conductivity, and NaH 3 times a pressed pellet's.", "In its harmonic spectrum, by frozen waves, a mode at Γ or on the zone's boundary is too soft, beside the calculation's noise, to be sure of its frequency or that it's real.", "The remaining notes are on the crystal's structure and ground state.", "Its opposed Mn moments are equal, as in an antiferromagnet, and it counts as ferrimagnetic only because no symmetry relates their sites."]}, "run_times": {"this_property": ["Drawing of randomly displaced supercells: 5 s on 4 vCPUs (AMD EPYC).", "r²SCAN+U single point, 146 runs (spin-polarised): from 10 s (72 atoms, 8 k-points) to 2.6 min (120 atoms, 2×2×2 k-mesh) on 16 vCPUs, summing to 2.1 h.", "PBEsol+U single point, 2 runs (24 atoms, spin-polarised): 11 s (140 k-points) and 15 s (40 k-points) on 16 vCPUs.", "PBEsol+U relaxation (24 atoms, 40 k-points, spin-polarised, 8 steps): 11 s on 16 vCPUs (AMD EPYC).", "PBEsol+U single point with band energies, 2 runs (24 atoms, 140 k-points, spin-polarised): 40 s (bands at 44 k-points) and 88 s (bands at 131 k-points) on 16 vCPUs (Intel Xeon).", "PBEsol+U DFPT permittivity and Born charges with their ground state (24 atoms, 60 k-points, further k-points of its own for the field's response, spin-polarised): 2.2 min on 16 vCPUs (Intel Xeon).", "phono3py and FourPhonon, phonon Boltzmann transport with three-phonon scattering and randomly sampled four-phonon processes, after a fit of force constants to given forces (24 atoms, 315 three-phonon q-points): 17 min on 16 vCPUs (AMD EPYC).", "Together these used 39 vCPU-hours."]}}